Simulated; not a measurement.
{"formula": "Fe7Se8", "space_group": "P3_121", "property": "orbital make-up of the electronic states", "method": {"name": "r²SCAN, with Löwdin's projections of the states", "program": "our DFT code", "known_error": "In our tests on 61 crystals, our DFT code and VASP agreed within 0.05 eV on a centre and 1 point on a share nine times in ten, but another choice of orbitals often changes a share by 10 to 60% of itself, and typically moves a centre by 0.1 eV, or by 0.3 for an early metal's d and 0.7 for a metal's p."}, "notes": ["Our DFT code projects the states on free atoms' orbitals, made orthogonal by Löwdin's method, and our own script averages over energy, so counts and shares are approximate.", "A shell's centre is the mean energy of the middle 80% of its filled states, over all its element's atoms, and its marks are the means around their 10% and 90% points. Its count includes its share of the bonds, so a formally empty shell has one too.", "Energies are from the valence-band top, and states are counted down to −12 eV, or −17 for Se 4p. A shell may have gaps between its marks, so its centre is a mean and needn't be a level. Weight in a distant band can pull a mark far out, and the centre too.", "The shares of the highest filled and the lowest empty state are means over any states that are degenerate with them. Those within 0.3 eV can differ, since a flatter band nearby can outweigh that state.", "The rest of the states lies in shells that aren't named, such as most elements' outer s, or in no orbital, as between the atoms. Most metals' empty p shells aren't projected on, so their neighbours' counts and shares take in part of that weight.", "These states are calculated without spin–orbit coupling, which would split Se 4p.", "The remaining notes are on the crystal's structure and ground state.", "r²SCAN's large moments can open a gap in a chalcogenide or pnictide of Fe, Co or Ni that is really a metal, as FeSe is, though a real gap may also be over twice as wide.", "r²SCAN can choose the wrong magnetic order, or give one to a crystal that really has none."], "caution": "The crystal's structure or ground state is in some doubt; see the notes after the results.", "structure": {"cell": {"a": 7.275, "c": 18.036}, "sites": [["Fe", "3a", -0.0631, 0, "1/3"], ["Fe", "3a", 0.5308, 0, "1/3"], ["Fe", "3b", -0.0238, 0, "5/6"], ["Fe", "6c", 0.0053, 0.4695, 0.005], ["Fe", "6c", -0.0039, 0.4607, 0.4992], ["Se", "6c", 0.1768, 0.339, 0.0957], ["Se", "6c", 0.1742, 0.3279, 0.4122], ["Se", "6c", 0.1726, 0.3312, 0.746], ["Se", "6c", 0.3388, 0.67, 0.2517]], "relaxed_in": "r²SCAN", "starting_structure": "one from the Crystallography Open Database, whose cell is measured, but whose atoms' places may be assumed or poorly refined"}, "values": {"filled_shells": {"Fe 3d": {"electrons_per_atom": 6.4, "centre_eV": -3.5, "lower_mark_eV": -5.2, "upper_mark_eV": -0.7}, "Se 4p": {"electrons_per_atom": 4.8, "centre_eV": -3.66, "lower_mark_eV": -6.0, "upper_mark_eV": -1.1}}, "shares_within_0.3_eV_of_the_valence_band_top_percent": {"Fe 3d": 73, "Se 4p": 23, "the rest": 4}, "shares_within_0.3_eV_of_the_conduction_band_bottom_percent": {"Fe 3d": 85, "Se 4p": 9, "the rest": 6}, "shares_of_the_highest_filled_state_percent": {"Fe 3d": 65, "Se 4p": 31, "the rest": 4}, "shares_of_the_lowest_empty_state_percent": {"Fe 3d": 88, "Se 4p": 4, "the rest": 8}, "other_spins_edge_below_the_valence_band_top_eV": 0.0, "other_spins_edge_above_the_conduction_band_bottom_eV": 0.13, "top_and_bottom_have_opposite_spins": false}, "ground_state": {"method": "r²SCAN", "program": "our DFT code", "energy_above_hull_meV_per_atom": 105, "magnetic_order": "ferrimagnetic"}, "notes_on_the_results": {"notes": ["The remaining notes are on the crystal's structure and ground state.", "The crystal's relaxation moved far from the starting structure.", "Its volume ends 6% larger than in the measured structure from which it began, which is beyond the usual error."]}, "run_times": {"this_property": ["Our DFT code, r²SCAN single point with density of states (45 atoms, 75 k-points, 243-point k-mesh for the density of states, spin-polarised): 20 min on 16 vCPUs (AMD EPYC)."]}}